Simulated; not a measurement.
{"formula": "La4CuZn3", "space_group": "P4/mmm", "property": "plasma frequency and Fermi velocity", "method": {"name": "r²SCAN", "program": "The DFT code and BoltzTraP2 26.3.1", "known_error": "In our tests on 28 metals, its plasma frequencies missed the measured ones by 13% in the median and were mostly too high, most of all in the magnets Fe and FeSn, at 1.7 and 2.6 times the measured."}, "notes": ["BoltzTraP2 interpolated the bands from 637 irreducible k-points. The sums over the Fermi surface are at 300 K, without spin–orbit coupling. The plasma frequency is Drude's, unscreened. All electrons are taken to have one mean free path λ, which isn't calculated. Correlations that make electrons heavier are left out."], "structure": {"cell": {"a": 3.738, "c": 14.832}, "sites": [["La", "2g", 0, 0, 0.1195], ["La", "2g", 0, 0, 0.3736], ["Cu", "1c", 0.5, 0.5, 0], ["Zn", "1d", 0.5, 0.5, 0.5], ["Zn", "2h", 0.5, 0.5, 0.2482]], "relaxed_in": "r²SCAN", "starting_structure": "a calculated one from the Alexandria database"}, "values": {"plasma_frequency_eV": 4.03, "rms_fermi_velocity_1e5_m_per_s": 4.16, "resistivity_times_mean_free_path_1e-16_ohm_m2": 15.9, "lowest_plasma_frequency_eV": 3.16, "highest_plasma_frequency_eV": 4.4, "resistivity_times_mean_free_path_along_best_axis_1e-16_ohm_m2": 13.5, "resistivity_times_mean_free_path_along_worst_axis_1e-16_ohm_m2": 24.6}, "ground_state": {"method": "r²SCAN", "program": "dft", "energy_above_hull_meV_per_atom": 14, "magnetic_order": "none"}, "notes_on_the_results": {"notes": ["The plasma frequency is 4.40 eV in the ab plane and 3.16 along c, with a root mean square of 4.03. On their own k-mesh, these sums have 0.93 states per eV and atom at the Fermi level.", "The resistivity times λ is 13.5 × 10⁻¹⁶ Ω m² in the ab plane and 24.6 along c, with a harmonic mean of 15.9."]}, "run_times": {"this_property": ["r²SCAN single point with band energies, 2 runs (8 atoms, 256 k-points): 15 s (bands at 56 k-points) and 23 s (bands at 110 k-points) on 4 vCPUs (AMD EPYC).", "r²SCAN single point with band energies, 5 runs (8 atoms, 256 k-points): from 12 s (bands at 266 k-points) to 19 s (bands at 637 k-points) on 16 vCPUs (AMD EPYC), summing to 78 s.", "BoltzTraP2, band interpolation and Boltzmann transport, 4 runs (8 atoms, 9 bands): from 7 s (56 irreducible k-points) to 12 s (637 irreducible k-points) on 4 vCPUs (AMD EPYC), summing to 36 s.", "Together these used 26 vCPU-minutes."]}}